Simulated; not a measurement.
{"formula": "La2GdMg3Rh2Pt", "space_group": "Amm2", "property": "Mössbauer parameters", "of": {"nucleus": "155Gd"}, "method": {"name": "r²SCAN", "program": "dft", "known_error": "In our tests its isomer shifts missed 17 measured ones by 0.02 mm/s on average, of a range of 0.7."}, "notes": ["The parameters are for atoms at rest. Velocities are for the γ ray of 86.5 keV. The coupling is eQVzz, for the ground level's tabulated quadrupole moment Q of +1270 mb (Stone, IAEA, INDC(NDS)-0833, 2021).", "The isomer shift is against a source in SmPd₃, from the density at the nucleus by a straight line that is fitted to the measured shifts of 17 sites. Thirteen of those sites are in closely related silicides, and none is in an oxide. In our tests on three metals, Vzz was 0.4 to 1.6 times the measured one.", "Spin–orbit coupling is left out, which can move the gradients at and beside Gd and Pt. In our tests it moved some heavy elements' by next to nothing, and Bi's in Bi₂Se₃ by over half.", "The gradients are those of the magnetic state, whose order, uneven filling of the orbitals or slight distortion can give a site a gradient or an asymmetry that the structure's symmetry forbids.", "The remaining notes are on the crystal's structure and ground state.", "r²SCAN can choose the wrong magnetic order in a metal."], "caution": "The crystal's structure or ground state is in some doubt; see the notes after the results.", "structure": {"cell": {"a": 4.107, "b": 13.163, "c": 7.41}, "sites": [["La", "4d", 0, 0.2099, 0], ["Gd", "2a", 0, 0, 0.3724], ["Mg", "2b", 0.5, 0, 0.0294], ["Mg", "4e", 0.5, 0.1161, 0.6643], ["Rh", "4e", 0.5, 0.1646, 0.2839], ["Pt", "2a", 0, 0, 0.78]], "relaxed_in": "r²SCAN", "starting_structure": "a calculated one from the Open Quantum Materials Database"}, "values": {"sites": {"Gd": {"isomer_shift_mm_per_s": 0.17, "quadrupole_coupling_mm_per_s": -1.53, "Vzz_1e21_V_per_m2": -3.48, "asymmetry": 0.09, "Vzz_axis": "along a"}}}, "ground_state": {"method": "r²SCAN", "program": "dft", "energy_above_hull_meV_per_atom": 4, "magnetic_order": "ferromagnetic", "kind_of_order_is_decided_in_this_method": false}, "notes_on_the_results": {"notes": ["No hyperfine field is given, since in our tests at Eu and Gd its contact part was 3 to 8 times the whole measured field.", "The remaining notes are on the crystal's structure and ground state.", "The magnetic order is undecided, since the lowest states are too close to rank with confidence."]}, "run_times": {"this_property": ["r²SCAN single point with electric field gradients, 2 runs (9 atoms, spin-polarised): 3.2 min (1,040 k-points) and 3.4 min (1,920 k-points) on 16 vCPUs (Intel Xeon)."]}}